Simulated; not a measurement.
{"series": "β-Hydride elimination from nPr in M(nPr)Cl2, in the gas", "what_changes": "the central atom, M", "about": "These values are gathered from the members' own records, and the series may have further members that aren't given here. A pair of members is compared in the methods that have both. The methods disagree on it if two put it in opposite orders, each by more than any stated margin, and it's otherwise too close to tell if one is within that margin. Signs are counted likewise. A percentage is null where the mean size is within the margin. Agreement between methods doesn't show that they're right.", "quantities": [{"quantity": "the reaction's enthalpy at 298 K, in kJ/mol", "methods_and_checks": ["Single points, in Gaussian bases, on PBE0-D3(BJ) structures, with shared vibrational and spin–orbit terms. CCSD(T) is in a triple-zeta basis, with MP2's correction to quadruple zeta. A member may never have been made. The check that follows covers only the members that are marked as within it. On 16 measured enthalpies of reductive elimination (of H2, CH4, SiH4 or a halogen, mostly from groups 13 and 14), ωB97M-V is off by a mean of 11 kJ/mol (3.7%), and passes the marks that were set beforehand."], "members": [{"member": "B(nPr)Cl2", "ωB97M-V": 134.7, "PBE0-D3(BJ)": 145.9, "r²SCAN-D4": 137.7, "ωB97M(2)": 135.1, "CCSD(T)": 129.3}, {"member": "Al(nPr)Cl2", "ωB97M-V": 121.9, "PBE0-D3(BJ)": 133.7, "r²SCAN-D4": 125.0, "ωB97M(2)": 121.5, "CCSD(T)": 116.1}, {"member": "Ga(nPr)Cl2", "ωB97M-V": 116.6, "PBE0-D3(BJ)": 128.9, "r²SCAN-D4": 120.3, "ωB97M(2)": 119.6, "CCSD(T)": 117.8}, {"member": "In(nPr)Cl2", "ωB97M-V": 105.2, "PBE0-D3(BJ)": 118.1, "r²SCAN-D4": 110.1, "ωB97M(2)": 109.7, "CCSD(T)": 108.6}], "agreement": {"margin": 4.0, "all methods": {"on_each_member's_sign": {"agree": 4, "disagree": 0}, "on_each_pair's_order": {"agree": 5, "disagree": 0, "too_close_to_tell": 1}}, "PBE0-D3(BJ) against ωB97M-V": {"on_each_member's_sign": {"agree": 4, "disagree": 0}, "on_each_pair's_order": {"agree": 6, "disagree": 0}, "mean_difference": 12.1, "mean_absolute_difference_as_percent_of_the_mean_size": 10.1, "mean_absolute_difference_in_changes_between_members_as_percent_of_their_mean_size": 6.0}, "r²SCAN-D4 against ωB97M-V": {"on_each_member's_sign": {"agree": 4, "disagree": 0}, "on_each_pair's_order": {"agree": 6, "disagree": 0}, "mean_difference": 3.67, "mean_absolute_difference_as_percent_of_the_mean_size": 3.1, "mean_absolute_difference_in_changes_between_members_as_percent_of_their_mean_size": 6.7}, "ωB97M(2) against ωB97M-V": {"on_each_member's_sign": {"agree": 4, "disagree": 0}, "on_each_pair's_order": {"agree": 5, "disagree": 0, "too_close_to_tell": 1}, "mean_difference": 1.88, "mean_absolute_difference_as_percent_of_the_mean_size": 1.7, "mean_absolute_difference_in_changes_between_members_as_percent_of_their_mean_size": 18.4}, "CCSD(T) against ωB97M-V": {"on_each_member's_sign": {"agree": 4, "disagree": 0}, "on_each_pair's_order": {"agree": 5, "disagree": 0, "too_close_to_tell": 1}, "mean_difference": -1.65, "mean_absolute_difference_as_percent_of_the_mean_size": 3.3, "mean_absolute_difference_in_changes_between_members_as_percent_of_their_mean_size": 36.5}}}, {"quantity": "the saddle point's enthalpy over the separate reactants at 298 K, in kJ/mol", "methods_and_checks": ["Single points, in Gaussian bases, on PBE0-D3(BJ) structures, with shared vibrational and spin–orbit terms. CCSD(T) is in a triple-zeta basis, with MP2's correction to quadruple zeta. A member may never have been made. The check that follows covers only the members that are marked as within it. A check on 9 measured activation energies (of β-hydride elimination from alkyls of B, Al and Ga, and of the decay of SiH4, Si2H6 and GeH4) missed its marks, as only 5 gave a saddle in PBE0. With ωB97M-V added for such saddles, 9 of the same cases give one, and ωB97M-V is off by a mean of 10 kJ/mol (6.3%), and most on Si2H6, whose saddle lies under its products. Its changes between like molecules are 83% off, and too few are clear for a verdict."], "members": [{"member": "B(nPr)Cl2", "note": "It's within the check.", "ωB97M-V": 155.6, "PBE0-D3(BJ)": 151.5, "r²SCAN-D4": 150.7, "ωB97M(2)": 160.8, "CCSD(T)": 162.3}, {"member": "Al(nPr)Cl2", "note": "It's within the check.", "ωB97M-V": 135.9, "PBE0-D3(BJ)": 129.1, "r²SCAN-D4": 117.7, "ωB97M(2)": 140.4, "CCSD(T)": 139.7}, {"member": "Ga(nPr)Cl2", "note": "It's within the check.", "ωB97M-V": 177.5, "PBE0-D3(BJ)": 173.5, "r²SCAN-D4": 163.3, "ωB97M(2)": 178.9, "CCSD(T)": 178.3}, {"member": "In(nPr)Cl2", "ωB97M-V": 187.7, "PBE0-D3(BJ)": 187.3, "r²SCAN-D4": 177.9, "ωB97M(2)": 189.6, "CCSD(T)": 192.4}], "agreement": {"margin": 4.0, "all methods": {"on_each_member's_sign": {"agree": 4, "disagree": 0}, "on_each_pair's_order": {"agree": 6, "disagree": 0}}, "PBE0-D3(BJ) against ωB97M-V": {"on_each_member's_sign": {"agree": 4, "disagree": 0}, "on_each_pair's_order": {"agree": 6, "disagree": 0}, "mean_difference": -3.82, "mean_absolute_difference_as_percent_of_the_mean_size": 2.3, "mean_absolute_difference_in_changes_between_members_as_percent_of_their_mean_size": 10.9}, "r²SCAN-D4 against ωB97M-V": {"on_each_member's_sign": {"agree": 4, "disagree": 0}, "on_each_pair's_order": {"agree": 6, "disagree": 0}, "mean_difference": -11.8, "mean_absolute_difference_as_percent_of_the_mean_size": 7.2, "mean_absolute_difference_in_changes_between_members_as_percent_of_their_mean_size": 25.0}, "ωB97M(2) against ωB97M-V": {"on_each_member's_sign": {"agree": 4, "disagree": 0}, "on_each_pair's_order": {"agree": 6, "disagree": 0}, "mean_difference": 3.25, "mean_absolute_difference_as_percent_of_the_mean_size": 2.0, "mean_absolute_difference_in_changes_between_members_as_percent_of_their_mean_size": 7.9}, "CCSD(T) against ωB97M-V": {"on_each_member's_sign": {"agree": 4, "disagree": 0}, "on_each_pair's_order": {"agree": 6, "disagree": 0}, "mean_difference": 4.0, "mean_absolute_difference_as_percent_of_the_mean_size": 2.4, "mean_absolute_difference_in_changes_between_members_as_percent_of_their_mean_size": 10.5}}}]}